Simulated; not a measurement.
{"formula": "InSiSe3", "space_group": "P-31m", "property": "barrier to an ion's migration", "of": {"ion": "Se", "charge": -2, "mechanism": "vacancy", "path": "the easiest"}, "method": {"name": "r²SCAN+rVV10 in a supercell, on paths from nudged elastic bands in the learned potential PET-OMat", "program": "The DFT code, with UPET 0.3.1 and ASE 3.30 for the paths", "known_error": "For doubly charged ions in crystals without moments we have compared only four barriers with measurements, which plain r²SCAN missed by 0.1 to 0.3 eV, three of them too low."}, "notes": ["The barrier is the least energy, above the lowest form of one isolated vacancy, at which the hops that were found join into an endless path. The energy to make the vacancy, its binding to other defects, and zero-point motion are left out.", "The potential's own figures and the size corrections come from structures that the learned potential PET-OMat relaxed and DFT didn't. The potential was trained on PBE, and has no notion of charge.", "Each energy has its own size correction, for the strain between the defect and its periodic copies, which the potential finds in a cell of 180 atoms. By a sum over point charges, the charge's interaction with its copies makes the barrier too high by about 0.7 eV divided by the static permittivity, which wasn't calculated.", "Within one search, any second potential only recalculates the energies, with no atom moved, and its figures aren't given here.", "The search follows a limited number of forms and hops, and can miss a lower path.", "Fixed settings of the search for hops, unless a run says otherwise: BFGS relaxes the defect's forms to 0.015 eV/Å or for 150 steps, whichever comes first. Each hop is first relaxed halfway along, in up to 5 of the roomiest ways past the atoms in between. Only hops that may bear on a barrier, and a few more, get a band, by one of those ways. Another way gets one only if its middle lies below that band's top, so a lower way can be missed. A band starts with 5 to 9 images between its ends, and has springs of 1 eV/Å² and the improved tangent. FIRE moves it to 0.3 eV/Å or for 25 steps, and then, with its top image climbing and looser limits for the others, to 0.04 eV/Å or for 80 steps. A band that passes a resting place is split there. A top image that hasn't settled is then moved on its own, by BFGS. A hop is given up if its ends relax to other places, if over 0.12 eV/Å is left on its top image, or if an atom jumps over 2.2 Å between images. In a larger cell BFGS relaxes each form and saddle to 0.01 eV/Å or for 110 steps, with a saddle kept from moving along its unstable mode, or along its band if none is found. It counts as lost there if its fastest atom's distance to one of its 4 nearest neighbours changes by over 0.3 Å. Any band still running 120 minutes into the search is stopped, and so is any relaxation at 180 minutes.", "Fixed settings of the denser bands in PET-OMat: up to 12 hops that still have no saddle, and may decide the easiest path or the barrier that was asked for, get such bands from two starts, and keep the lower. Those have 7 to 35 images between their ends, whatever number the run has set, and springs of 5 eV/Å². FIRE moves them whole for up to 250 steps, and only then do their top images climb, by BFGS. They are given up 220 minutes into the search, and in this potential the search's other two limits on time are 180 minutes longer than usual.", "Fixed settings of DFT's correction of a hop: it takes up to 10 quasi-Newton steps, which start from the potential's force constants and move no atom over 0.2 Å. They end once the next is predicted to change the energy by under 0.02 eV, or 0.06 after the last that is allowed, and that change is added. A saddle whose first forces reach 0.15 eV/Å (rms) is also tested by a step off it, if any step is left.", "The remaining notes are on the crystal's structure and ground state.", "The gap in r²SCAN+rVV10 is typically 20 to 30% too narrow, by our tests."], "structure": {"cell": {"a": 6.519, "c": 6.788}, "sites": [["In", "2c", "1/3", "2/3", 0], ["Si", "2e", 0, 0, 0.1677], ["Se", "6k", 0.3362, 0, 0.2608]], "relaxed_in": "r²SCAN+rVV10", "starting_structure": "a calculated one, made by putting other elements into a structure from the Materials Project or the Crystallography Open Database and relaxing it with the learned potential PET-OMat"}, "values": {"barrier_eV": 1.71, "path_crosses_the_crystal": "in the ab plane", "hops_calculated_in_DFT": [{"between": "two Se sites", "length_Å": 3.75, "direction": "along ⟨1 −1 0⟩", "saddle_above_the_lowest_form_eV": 1.71}], "neighbours_of_the_moving_ion": {"at_the_limiting_saddle": "2 In at 2.57 to 2.71 Å and 1 Si at 3.05 Å", "nearest_other_atom_there": "Se at 3.40 Å", "nearest_In_there_had_they_not_moved": "2.15 to 2.74 Å", "nearest_In_when_it_is_on_its_lattice_site": "2 at 2.80 Å"}, "size_correction_in_the_barrier_eV": 0.03, "by_the_learned_potential_alone": {"barrier_eV": 1.4, "energies_along_the_limiting_hop_without_size_correction_eV": [0.0, 0.04, 0.28, 0.65, 1.1, 1.37, 0.68, 0.07, 0.01], "limiting_hop_bows_by_Å": 0.3}}, "ground_state": {"method": "r²SCAN+rVV10", "program": "dft", "energy_above_hull_meV_per_atom": 0, "magnetic_order": "none"}, "notes_on_the_results": {"notes": ["The supercell has 60 atoms and repeats every 11.3 Å, with the crystal's lattice held. The vacancy is made by removing Se²⁻, against a uniform background charge, so no polaron goes with it. Se has covalent bonds here, so a real vacancy may take a lower charge. PET-MAD was tried first, but didn't reach the saddle of a hop that might decide the barrier.", "On the potential's vacancy and saddle, r²SCAN+rVV10 found forces of 0.27 eV/Å (rms). Relaxing them in r²SCAN+rVV10 moved atoms by up to 0.89 Å. That took 6 steps for the vacancy and 3 steps for the saddle.", "Of 10 candidate hops, the potential has a finished band for 7. With no correction for the cell's size, it has the limiting hop's top at 1.37 eV. The lowest hops that this calculation left to the potential are one of 3.80 Å along ⟨1 −1 0⟩, with its top at 1.63 eV; one of 5.46 Å in the bc plane, at 1.73 eV; one of 4.13 Å in the bc plane, at 2.12 eV. Those with no finished band include one of 5.59 Å in the ac plane, whose roughly relaxed middle lies at 3.15 eV.", "No barrier is given for all three directions, since one candidate hop's saddle wasn't reached or wasn't sought, and the learned potential's rough energy halfway along it, 1.82 eV in this supercell, leaves open that this hop gives a lower path, once 0.46 eV is allowed for that energy's error."]}, "run_times": {"this_property": ["The learned potential PET-MAD, relaxations and nudged elastic bands for a vacancy's hops, then single points of the smaller cell in PET-OMat (59 atoms, at least 7 paths, minima and saddles relaxed again with 179 atoms): 59 min on 16 vCPUs (AMD EPYC).", "The learned potential PET-OMat, relaxations and nudged elastic bands for a vacancy's hops, then single points of the smaller cell in PET-MAD (59 atoms, at least 7 paths, minima and saddles relaxed again with 179 atoms): 14 min on 16 vCPUs (AMD EPYC).", "The learned potential PET-OMat, finite-difference Hessian to precondition DFT's steps, 2 runs (59 atoms): 36 to 38 s each on 4 vCPUs (AMD EPYC).", "r²SCAN+rVV10 single point, 12 runs (59 atoms, 1 k-point, charged cell): 29 to 37 s each on 4 vCPUs (AMD EPYC), summing to 6.7 min.", "Together these used 20 vCPU-hours."]}}